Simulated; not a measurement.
{"formula": "KAgBr4", "space_group": "C2/c", "property": "electric field gradients and quadrupole couplings", "method": {"name": "r²SCAN+rVV10", "program": "dft", "known_error": "In our tests on 74 crystals, 83 quadrupole couplings of various elements lay typically 10% from the measured ones, and within 25% four times in five, though small ones can be far off."}, "notes": ["The gradients are for atoms at rest. Vzz is the tensor's principal value of largest size. A coupling is the size of eQVzz/h, for the isotope's tabulated quadrupole moment Q (Stone, IAEA, INDC(NDS)-0833, 2021). A site's number counts its element's sites in the structure's order."], "caution": "Some of these results are doubtful; see the notes after them.", "structure": {"cell": {"a": 13.133, "b": 5.808, "c": 9.894, "beta": 102.32}, "sites": [["K", "4e", 0, 0.2604, 0.25], ["Ag", "4c", 0.25, 0.25, 0], ["Br", "8f", 0.059, 0.2437, 0.9322], ["Br", "8f", 0.2395, 0.4211, 0.6588]], "relaxed_in": "r²SCAN+rVV10", "starting_structure": "a calculated one, made by putting other elements into a structure from the Materials Project or the Crystallography Open Database and relaxing it with the learned potential PET-OMat"}, "values": {"sites": {"K": {"Vzz_1e21_V_per_m2": 0.8, "asymmetry": 0.09, "isotope": "39K", "quadrupole_coupling_size_MHz": 1.16, "highest_NQR_line_MHz": 0.581}, "Ag": {"Vzz_1e21_V_per_m2": 2.81, "asymmetry": 0.83}, "Br1": {"Vzz_1e21_V_per_m2": 51.5, "asymmetry": 0.13, "Vzz_axis": "towards a neighbouring Ag", "isotope": "79Br", "quadrupole_coupling_size_MHz": 384, "highest_NQR_line_MHz": 193}, "Br2": {"Vzz_1e21_V_per_m2": 52.7, "asymmetry": 0.19, "Vzz_axis": "towards a neighbouring Ag", "isotope": "79Br", "quadrupole_coupling_size_MHz": 394, "highest_NQR_line_MHz": 198}}}, "ground_state": {"method": "r²SCAN+rVV10", "program": "dft", "energy_above_hull_meV_per_atom": 53, "magnetic_order": "none"}, "notes_on_the_results": {"notes": ["By Löwdin's projections, Br1's p orbital along the axis of Vzz holds 1.53 electrons, and the two across it 1.96 each on average; Br2's p orbital along the axis of Vzz holds 1.51 electrons, and the two across it 1.94 each on average. These counts move charge from anions to cations, so they compare only between sites with like neighbours, and to about 0.03 electron. In our tests such counts followed large changes of a gradient, but not always those of about 10%.", "Where the asymmetry is near 1, Vzz's sign and axis say little.", "The remaining notes are on the crystal's structure and ground state.", "Another structure of this formula, one built by analogy with a form of KAuBr₄, in space group P2_1/c, lies 7 meV per atom below the crystal.", "At its size, the gap in r²SCAN+rVV10 is typically 20 to 40% too narrow, by our tests, and can be under half the real one."]}, "run_times": {"this_property": ["r²SCAN+rVV10 single point with electric field gradients (12 atoms, 108 k-points): 10 s on 16 vCPUs (Intel Xeon).", "r²SCAN+rVV10 single point (12 atoms, 108 k-points): 12 s on 16 vCPUs (Intel Xeon).", "Together these used 5.9 vCPU-minutes."]}}